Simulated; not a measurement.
{"formula": "Hf2NiRhCu2Al2", "space_group": "P-4m2", "property": "orbital make-up of the electronic states", "method": {"name": "r²SCAN, with Löwdin's projections of the states", "program": "our DFT code", "known_error": "In our tests on 61 crystals, our DFT code and VASP agreed within 0.05 eV on a centre and 1 point on a share nine times in ten, but another choice of orbitals often changes a share by 10 to 60% of itself, and typically moves a centre by 0.1 eV, or by 0.3 for an early metal's d and 0.7 for a metal's p."}, "notes": ["Our DFT code projects the states on free atoms' orbitals, made orthogonal by Löwdin's method, and our own script averages over energy, so counts and shares are approximate.", "A shell's centre is the mean energy of the middle 80% of its filled states, over all its element's atoms, and its marks are the means around their 10% and 90% points. Its count includes its share of the bonds, so a formally empty shell has one too.", "Energies are from the Fermi level, and states are counted down to −12 eV, or −17 for Hf 5d and Al 3p. A shell may have gaps between its marks, so its centre is a mean and needn't be a level. Weight in a distant band can pull a mark far out, and the centre too.", "Densities of states are of both spins, and are converged to about 5%, except beside narrow peaks and in dips. Those at the Fermi level are averaged over about 0.1 eV, so beside a steep edge they take in its tail.", "The rest of the states lies in shells that aren't named, such as most elements' outer s, or in no orbital, as between the atoms. Most metals' empty p shells aren't projected on, so their neighbours' counts and shares take in part of that weight.", "These states are calculated without spin–orbit coupling, which would split Hf 5d."], "structure": {"cell": {"a": 4.355, "c": 6.187}, "sites": [["Hf", "2g", 0, 0.5, 0.2415], ["Ni", "1a", 0, 0, 0], ["Rh", "1c", 0.5, 0.5, 0.5], ["Cu", "1b", 0.5, 0.5, 0], ["Cu", "1d", 0, 0, 0.5], ["Al", "2g", 0, 0.5, 0.7521]], "relaxed_in": "r²SCAN", "starting_structure": "a calculated one from the Open Quantum Materials Database"}, "values": {"filled_shells": {"Hf 5d": {"electrons_per_atom": 3.2, "centre_eV": -2.86, "lower_mark_eV": -5.8, "upper_mark_eV": -0.4}, "Ni 3d": {"electrons_per_atom": 8.8, "centre_eV": -2.1, "lower_mark_eV": -3.3, "upper_mark_eV": -1.0}, "Rh 4d": {"electrons_per_atom": 8.4, "centre_eV": -3.04, "lower_mark_eV": -4.8, "upper_mark_eV": -1.4}, "Cu 3d": {"electrons_per_atom": 9.7, "centre_eV": -3.67, "lower_mark_eV": -4.5, "upper_mark_eV": -2.4}, "Al 3p": {"electrons_per_atom": 2.6, "centre_eV": -3.32, "lower_mark_eV": -6.2, "upper_mark_eV": -0.6}}, "states_at_the_fermi_level_per_eV_per_atom": 0.54, "mean_states_per_eV_per_atom_in_ranges_from_the_fermi_level": {"−1.5 to 0 eV": 0.59, "−0.3 to 0 eV": 0.58, "0 to 0.3 eV": 0.46, "0 to 1.5 eV": 0.3}, "shares_at_the_fermi_level_percent": {"Hf 5d": 42, "Al 3p": 17, "Rh 4d": 12, "Ni 3d": 12, "Cu 3d": 10, "the rest": 8}, "states_at_the_fermi_level_per_eV_per_atom_of_its_element": {"Hf 5d": 0.9, "Ni 3d": 0.5, "Rh 4d": 0.5, "Cu 3d": 0.22, "Al 3p": 0.36}}, "ground_state": {"method": "r²SCAN", "program": "our DFT code", "energy_above_hull_meV_per_atom": 45, "magnetic_order": "none"}, "notes_on_the_results": {"notes": ["Within 1.5 eV of the Fermi level the density of states, per eV and atom and averaged over about 0.1 eV, is highest (0.68) at −1.05 eV. It stays above half of that from −1.43 to +0.28 eV. Within 1.5 eV of the Fermi level it is lowest (0.18) at +0.55 eV."]}, "run_times": {"this_property": ["Our DFT code, r²SCAN single point with density of states (8 atoms, 384 k-points, 2,475-point k-mesh for the density of states): 82 s on 4 vCPUs (AMD EPYC)."]}}